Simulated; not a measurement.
{"formula": "GdAu", "space_group": "Cmcm", "property": "Bader charges", "method": {"name": "r²SCAN, with Bader's analysis of the density", "program": "our DFT code", "known_error": "In our tests on over 100 crystals, our DFT code's and VASP's mean charges of an element differed by 0.01 e in the median, and by about 0.3 e at most, in perchlorates, where our DFT code's match a calculation with all the electrons."}, "notes": ["A Bader charge is not an oxidation state: in a salt it's usually smaller, and in an alloy it also counts how the atoms share the space.", "Our own script averages the atoms' charges, and gives any maximum of the density on a bond between two like atoms of a non-metal or metalloid to those atoms.", "Electrons between the atoms, as in an electride, count as an atom's unless the density has a maximum there.", "The values leave out spin–orbit coupling.", "The remaining notes are on the crystal's structure and ground state.", "r²SCAN can choose the wrong magnetic order in a metal."], "structure": {"cell": {"a": 3.795, "b": 11.088, "c": 4.653}, "sites": [["Gd", "4c", 0, 0.1381, 0.25], ["Au", "4c", 0, 0.4113, 0.25]], "relaxed_in": "r²SCAN", "starting_structure": "a calculated one from the Open Quantum Materials Database"}, "values": {"mean_charges_e": {"Gd": 1.58, "Au": -1.58}, "mean_basin_volumes_Å3": {"Gd": 18.6, "Au": 30.4}}, "ground_state": {"method": "r²SCAN", "program": "our DFT code", "energy_above_hull_meV_per_atom": 0, "magnetic_order": "antiferromagnetic"}, "run_times": {"this_property": ["Our DFT code, r²SCAN single point with Bader charges (4 atoms, 2,160 k-points, spin-polarised): 1.7 min on 16 vCPUs (AMD EPYC)."]}}